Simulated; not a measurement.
{"formula": "RbRuTeO6", "space_group": "P312", "property": "refractive index and optical absorption", "method": {"name": "r²SCAN by independent particles, moved to HSE06's gap, without excitons, local fields, phonons or spin–orbit coupling", "program": "dft", "known_error": "We have no test on magnets, and in our tests on 54 other crystals with direct gaps over 1.2 eV, it missed the refractive index measured below the gap by 3% on average."}, "notes": ["Spin–orbit coupling, which is left out, may change the gap and this spectrum.", "The onsets share the error of HSE06's gap. In our one test on a magnet of a 4d or 5d metal HSE06's gap was about 2 eV wider than the measured one, and in 44 magnetic insulators of 3d metals it missed by 0.7 eV on average.", "The remaining notes are on the crystal's structure and ground state.", "The magnetic orders were compared without spin–orbit coupling, which is strong on Ru, and can change which is lowest.", "r²SCAN can choose the wrong magnetic order, or give one to a crystal that really has none."], "caution": "Some of these results are doubtful; see the notes after them.", "structure": {"cell": {"a": 5.197, "c": 6.371}, "sites": [["Rb", "1a", 0, 0, 0], ["Ru", "1d", "1/3", "2/3", 0.5], ["Te", "1f", "2/3", "1/3", 0.5], ["O", "6l", 0.3808, 0.0018, 0.6694]], "relaxed_in": "r²SCAN", "starting_structure": "a calculated one from the Alexandria database"}, "values": {"refractive_index_at_long_wavelengths": 2.02, "electronic_permittivity": 4.07, "refractive_index_at_589_nm": 2.16, "refractive_index_at_589_nm_by_polarisation": {"across c": 2.27, "along c": 1.92}, "birefringence_at_long_wavelengths": 0.265, "birefringence_at_589_nm": 0.406, "abbe_number": null, "onset_of_direct_absorption_at_1_per_μm_eV": 2.4, "onset_above_band_gap_eV": 0.07, "onset_of_direct_absorption_at_10_per_μm_eV": 2.92, "direct_absorption_at_589_nm_per_μm": 0, "efficiency_of_an_ideal_solar_cell_0.5_μm_thick_by_direct_absorption_percent": 13.3}, "ground_state": {"method": "r²SCAN", "program": "dft", "energy_above_hull_meV_per_atom": 7, "magnetic_order": "antiferromagnetic"}, "notes_on_the_results": {"notes": ["Every transition is moved up by 1.32 eV, which makes the least direct gap 2.39 eV, as in HSE06. The band gap in HSE06 is 2.34 eV, and without phonons nothing is absorbed between the two.", "The transition across r²SCAN's least direct gap is weak: its Kane energy 2|p|²/m is 0.04 eV, as a mean over polarisations (0.05 across c and 0.00 along c). No transition at that point up to 3.0 eV higher has a mean Kane energy of 1 eV.", "Some polarisation reaches 1 per μm at 2.39 eV, and at 3.16 eV all of them do, a spread of 0.77 eV. By axis, it is first reached at 2.39 eV across c and 3.15 eV along c.", "Up to 9 eV, the mean ε₂, smoothed by 0.1 eV, has peaks of 2.0 at 3.2 eV, 3.4 at 4.3 eV, 3.0 at 4.9 eV and 4.8 at 7.3 eV.", "The mean index rises by 0.1904 from 656 to 486 nm, for an Abbe number of 6.1, which doesn't count, since the crystal absorbs at or near those wavelengths.", "Sunlight (AM1.5G) offers 8.4 mA/cm² above the band gap of 2.34 eV, of which a film 500 nm thick on a mirror, with no reflection at its front, absorbs 7.1 by direct transitions. With only the radiative loss of a perfect absorber with that gap, a film's efficiency would be 13.3%. That is as uncertain as the absorption near the edge.", "The shift exceeds the gap that it corrects, so the strength of the absorption near the edge is uncertain. Where that absorption is strong, the index is uncertain too, even at long wavelengths. In a magnet one shift for all transitions is crude, and those within an ion's own shell, which colour many such crystals, are missing. Its magnetic order, with its orbitals, has less symmetry than the given structure, and so adds to any difference between polarisations. Domains, or warmth, would average that part out. If p, d or f levels of Te form a band edge, spin–orbit coupling mixes them, which can brighten a weak or forbidden transition, though not one that parity forbids, and can shrink the spread between polarisations.", "The order of its spins splits polarisations that the given structure makes alike, so the spread of the onsets is unsure, and the birefringence may owe something to that order.", "The remaining notes are on the crystal's structure and ground state.", "A non-collinear magnetic order, of which none was calculated, is likely to be lower.", "Without a U, the gap in r²SCAN of a compound with moments on an open d shell can be several times too narrow."]}, "run_times": {"this_property": ["HSE06 single point with band energies (18 atoms, 24 k-points, bands at 5 k-points, spin-polarised): 83 s on 16 vCPUs (Intel Xeon).", "r²SCAN single point with independent-particle optics (18 atoms, 120 k-points, 60-point k-mesh for the optics, 148 bands, k·p interpolation between the k-points, spin-polarised): 54 s on 16 vCPUs (Intel Xeon).", "r²SCAN single point with independent-particle optics (18 atoms, 120 k-points, 1 k-point for the optics, 35 empty bands, spin-polarised): 44 s on 16 vCPUs (Intel Xeon).", "Together these used 48 vCPU-minutes."]}}